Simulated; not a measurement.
{"formula": "Cs2AlTe3O12", "space_group": "R-3m", "property": "orbital make-up of the electronic states", "method": {"name": "r²SCAN, with Löwdin's projections of the states", "program": "our DFT code", "known_error": "In our tests on 61 crystals, our DFT code and VASP agreed within 0.05 eV on a centre and 1 point on a share nine times in ten, but another choice of orbitals often changes a share by 10 to 60% of itself, and typically moves a centre by 0.1 eV, or by 0.3 for an early metal's d and 0.7 for a metal's p."}, "notes": ["Our DFT code projects the states on free atoms' orbitals, made orthogonal by Löwdin's method, and our own script averages over energy, so counts and shares are approximate.", "A shell's centre is the mean energy of the middle 80% of its filled states, over all its element's atoms, and its marks are the means around their 10% and 90% points. Its count includes its share of the bonds, so a formally empty shell has one too.", "What a shell has below the lowest energy that is counted, as in the 2s bands of N, O and F, is left out, so its count can be short.", "Energies are from the Fermi level, and states are counted down to −12 eV, or −17 for Cs 5p and Te 5s. A shell may have gaps between its marks, so its centre is a mean and needn't be a level. Weight in a distant band can pull a mark far out, and the centre too.", "Densities of states are of both spins, and are converged to about 5%, except beside narrow peaks and in dips. Those at the Fermi level are averaged over about 0.1 eV, so beside a steep edge they take in its tail.", "The empty d shell of Cs isn't projected on, though those of Ca, Sr and Ba are. So the other atoms' figures take in part of that weight, and can read up to about a fifth higher than they would beside one of those three.", "The rest of the states lies in shells that aren't named, such as most elements' outer s, or in no orbital, as between the atoms. Most metals' empty p shells aren't projected on, so their neighbours' counts and shares take in part of that weight.", "These states are calculated without spin–orbit coupling, which would split Cs 5p and Te 5p.", "The remaining notes are on the crystal's structure and ground state.", "Without a U, r²SCAN can turn an insulating oxide or halide with moments into a metal.", "r²SCAN can give a metal moments that are too large, or that the real one lacks, and can choose the wrong order."], "caution": "The crystal's structure or ground state is in some doubt; see the notes after the results.", "values": {"filled_shells": {"Cs 5p": {"electrons_per_atom": 6.0, "centre_eV": -5.54, "lower_mark_eV": -5.9, "upper_mark_eV": -3.9}, "Al 3p": {"electrons_per_atom": 0.7, "centre_eV": -4.38, "lower_mark_eV": -8.2, "upper_mark_eV": -2.1}, "Te 5s": {"electrons_per_atom": 0.7, "centre_eV": -9.94, "lower_mark_eV": -11.1, "upper_mark_eV": -6.2}, "Te 5p": {"electrons_per_atom": 1.3, "centre_eV": -5.79, "lower_mark_eV": -8.4, "upper_mark_eV": -3.3}, "O 2p": {"electrons_per_atom": 5.0, "centre_eV": -2.46, "lower_mark_eV": -6.5, "upper_mark_eV": -0.6}}, "states_at_the_fermi_level_per_eV_per_atom": 0.3, "mean_states_per_eV_per_atom_in_ranges_from_the_fermi_level": {"−1.5 to 0 eV": 0.84, "−0.3 to 0 eV": 0.31, "0 to 0.3 eV": 0.18, "0 to 1.5 eV": 0.037}, "shares_at_the_fermi_level_percent": {"O 2p": 97, "Te 5p": 1, "the rest": 2}, "states_at_the_fermi_level_per_eV_per_atom_of_its_element": {"Al 3p": 0.011, "Te 5s": 0.001, "Te 5p": 0.011, "O 2p": 0.43}}, "structure": {"cell": {"a": 7.216, "c": 17.067}, "sites": [["Cs", "6c", 0, 0, 0.3707], ["Al", "3a", 0, 0, 0], ["Te", "9d", 0.5, 0, 0.5], ["O", "18h", 0.1266, 0.8734, 0.9389], ["O", "18h", 0.1304, 0.8696, 0.1934]], "relaxed_in": "r²SCAN", "starting_structure": "a calculated one from the Materials Project"}, "ground_state": {"method": "r²SCAN", "program": "our DFT code", "energy_above_hull_meV_per_atom": 7, "magnetic_order": "ferromagnetic", "kind_of_order_is_decided_in_this_method": false}, "notes_on_the_results": {"notes": ["Within 1.5 eV of the Fermi level the density of states, per eV and atom and averaged over about 0.1 eV, is highest (1.13) at −0.70 eV. It stays above half of that from −2.78 to −0.28 eV, which reaches beyond those 1.5 eV. Within 1.5 eV of the Fermi level it is lowest (0.000) at +1.15 eV.", "The remaining notes are on the crystal's structure and ground state.", "The magnetic order is undecided, since a rougher run with opposed spins, which are slight within the atomic spheres, ended near or below parallel spins and wasn't followed up.", "The ground state's Fermi level lies about 0.2 eV below a gap of about 1.8 eV, with 1 hole between them for every 18 atoms."]}, "run_times": {"this_property": ["Our DFT code, r²SCAN single point with density of states (18 atoms, 6×6×6 k-mesh, 11×11×11 k-mesh for the density of states, spin-polarised): 91 s on 16 vCPUs (Intel Xeon)."]}}